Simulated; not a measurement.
{"material": "amorphous As₃₈Ge₁₃Se₄₉", "family": "selector and phase-change alloys", "design": {"base": "Se", "second": "As", "second_percent": 38, "third": "Ge", "third_percent": 13, "fourth": null, "fourth_percent": 0}, "nominal_atomic_percent": {"As": 38.0, "Ge": 13.0, "Se": 49.0}, "method": "One cell of this glass, which learned potentials quenched from the melt and DFT then relaxed. One cell's values scatter about the glass's. The melts were cooled under a load, which was chosen to bring six trial glasses near their measured densities. So fast a quench leaves more disorder than a real glass has, and the composition may really crystallise or unmix. VASP then calculated the cells in r²SCAN+rVV10 at one k-point, without spin. A cell counts as relaxed if no force is over 0.15 eV/Å. A learned potential proposes how the ions follow a strain or a field, and directions in which it slides are pinned. That can leave one cell's modulus a fifth too high. The moduli are Voigt's averages, an upper bound. Neighbours are counted within 0.4 Å of the sum of their covalent radii but not across four-membered rings, and their means are over the atoms. The mean bond length averages each kind of bond's median. The formation energy is from the elements' crystals and molecules, whose runs had their own cutoff and k-meshes, with no correction. The electrons' responses are plain r²SCAN's. The spectrum is of independent electrons on a finer mesh, with the empty bands raised by HSE06's shift. Tauc's line is fitted where α is 100,000 to 400,000 per cm. The index is at 1550 nm, from that spectrum alone. The index leaves out the defects' absorption, below the Tauc gap or under 0.25 eV in r²SCAN. A nearly gapless cell's index can be a fifth from the others'.", "check_against_measurements": {"summary": "Against measurements on chalcogenide films and glasses, this method's mean error, and its root-mean-square error in a change, were: density 3% low and 4% (32 cases, and 1 with no value); Young's modulus 14% low and 20% (32 cases); index 7% high and 11% (18 cases); dielectric constant κ 4% high and 24% (8 cases, and 2 with no value); Tauc gap 22% low and 29% (27 cases). Over amorphous materials of all sorts, they were 1% high and 2% for 50 bond lengths, and 1% high and 13% for 53 coordination numbers. Between like materials the Tauc gap did no better than predicting no change. There were too few cases to judge dielectric constant κ. No formation energy or thermal conductivity was compared.", "properties": {"density": {"bar": "met", "least_change_taken_as_resolved": "10%"}, "Young's modulus": {"bar": "missed, with an error in a change of 20%, against a bar of 13% and 44% for predicting no change", "least_change_taken_as_resolved": "22%"}, "refractive index": {"bar": "missed, with an error in a change of 11%, against a bar of 3.5% and 22% for predicting no change", "least_change_taken_as_resolved": "13%"}, "mean bond length": {"bar": "missed, with an error in a change of 2.7% among films, against a bar of 2% and 22% for predicting no change", "least_change_taken_as_resolved": "4%"}, "mean coordination number": {"bar": "missed, with an error in a change of 13% (15% among films), against a bar of 10% and 69% for predicting no change", "least_change_taken_as_resolved": "17%"}}, "failed": {"Tauc gap, between like materials": "an error in a change of 29%, against a bar of 9% and 24% for predicting no change"}}, "atoms_in_the_cell": {"As": 38, "Ge": 13, "Se": 49}, "density_g_per_cm3": 4.409, "youngs_modulus_gpa": 18.649, "mean_coordination": 2.64, "mean_bond_length_angstrom": 2.429, "formation_energy_ev_per_atom": -0.055, "static_dielectric_constant": 12.11, "refractive_index": 2.965, "tauc_gap_ev": 1.301, "bulk_modulus_gpa": 16.16, "shear_modulus_gpa": 7.13, "electronic_dielectric_constant": 8.297, "hse06_gap_between_levels_at_gamma_ev": 1.036, "failures": [], "structure_from_the_learned_potential": {"cubic_cell_side_angstrom": 14.177, "positions_angstrom": {"As": [[2.156, 13.657, 12.178], [12.601, 12.512, 14.048], [9.907, 2.459, 7.76], [8.03, 0.386, 7.207], [11.299, 0.621, 6.619], [11.256, 9.719, 2.836], [2.155, 11.014, 8.726], [4.558, 4.263, 8.323], [1.795, 10.923, 6.307], [9.525, 0.3, 0.804], [9.911, 9.822, 11.583], [12.535, 9.768, 6.624], [2.236, 13.455, 8.512], [6.254, 9.1, 1.335], [6.185, 10.736, 11.505], [13.167, 9.075, 4.218], [5.378, 9.486, 3.676], [1.987, 4.864, 1.557], [0.11, 8.692, 8.33], [11.318, 7.141, 0.015], [10.227, 12.134, 0.397], [7.345, 2.676, 13.5], [6.785, 1.078, 2.537], [3.878, 13.918, 10.315], [9.583, 1.55, 10.059], [4.449, 10.263, 8.641], [7.325, 11.963, 6.609], [4.975, 12.351, 5.771], [9.942, 5.016, 0.078], [12.459, 1.48, 1.395], [3.712, 3.912, 5.902], [11.589, 3.525, 4.481], [5.839, 11.936, 3.468], [9.224, 8.79, 3.861], [8.724, 6.404, 10.661], [13.585, 12.043, 2.183], [11.923, 6.557, 11.835], [5.6, 12.25, 9.577]], "Ge": [[1.326, 5.235, 8.21], [1.581, 0.805, 1.749], [0.545, 13.412, 10.321], [13.433, 2.342, 8.801], [1.026, 6.662, 13.228], [9.165, 9.145, 6.289], [0.288, 10.323, 12.191], [8.315, 4.572, 8.849], [2.926, 8.105, 1.781], [4.679, 1.461, 1.28], [10.421, 6.789, 4.688], [5.026, 0.634, 5.895], [8.069, 6.587, 13.99]], "Se": [[1.023, 8.178, 11.377], [3.446, 13.6, 1.288], [6.454, 5.516, 7.604], [6.42, 2.125, 4.635], [12.751, 3.676, 2.332], [2.062, 11.508, 13.213], [7.479, 2.76, 10.314], [2.941, 2.722, 2.553], [1.5, 4.827, 5.901], [6.798, 6.2, 12.047], [0.235, 14.022, 3.428], [7.691, 3.117, 1.686], [4.297, 8.817, 14.17], [11.467, 12.076, 3.379], [8.82, 13.609, 9.249], [3.534, 6.085, 2.919], [7.971, 9.617, 10.267], [8.103, 12.103, 4.301], [2.896, 5.208, 13.51], [13.495, 5.057, 12.835], [10.992, 1.655, 13.626], [10.481, 10.919, 7.213], [13.559, 1.431, 6.616], [11.725, 3.936, 8.722], [12.741, 10.094, 13.831], [6.818, 6.785, 1.77], [0.65, 7.768, 1.154], [10.132, 7.093, 7.059], [13.705, 11.83, 6.455], [13.467, 6.46, 8.385], [9.399, 8.674, 13.882], [3.299, 6.267, 8.955], [2.883, 1.639, 6.029], [1.463, 8.535, 6.362], [9.543, 4.72, 3.974], [12.874, 0.739, 10.436], [6.924, 9.348, 6.857], [5.931, 1.219, 7.99], [10.232, 4.747, 11.815], [9.544, 12.07, 12.225], [12.764, 6.745, 4.178], [1.298, 3.259, 9.534], [10.628, 1.322, 4.397], [3.021, 9.897, 3.301], [7.632, 0.273, 13.502], [0.243, 1.548, 14.132], [4.472, 9.202, 10.82], [13.356, 11.442, 10.435], [4.918, 2.484, 13.333]]}}, "structure_relaxed_by_dft": {"cubic_cell_side_angstrom": 14.236, "positions_angstrom": {"As": [[2.133, 13.649, 11.966], [12.782, 12.613, 14.182], [9.774, 2.292, 7.674], [8.1, 0.363, 7.288], [11.341, 0.574, 6.672], [11.634, 9.714, 3.074], [2.168, 10.905, 8.613], [4.542, 4.357, 8.653], [2.098, 10.669, 6.169], [9.661, 0.357, 0.755], [9.99, 9.878, 11.668], [12.76, 9.633, 6.874], [2.145, 13.361, 8.296], [6.088, 9.221, 1.208], [6.238, 10.958, 11.416], [13.45, 8.954, 4.598], [5.189, 9.67, 3.579], [1.968, 4.827, 1.693], [0.453, 8.456, 8.082], [11.417, 7.23, 14.13], [10.381, 12.195, 0.445], [7.481, 2.771, 13.515], [6.88, 1.026, 2.454], [3.819, 13.864, 10.079], [9.598, 1.603, 10.047], [4.458, 10.118, 8.654], [7.369, 11.927, 6.527], [4.828, 12.449, 5.737], [9.969, 5.219, 0.19], [12.57, 1.592, 1.459], [3.819, 3.979, 6.197], [11.561, 3.542, 4.608], [5.698, 12.142, 3.462], [9.43, 8.869, 3.792], [8.861, 6.484, 10.801], [13.731, 12.163, 2.29], [11.906, 6.402, 11.766], [5.559, 12.222, 9.342]], "Ge": [[1.19, 5.122, 8.448], [1.651, 0.892, 1.803], [0.466, 13.332, 10.17], [13.302, 2.349, 9.037], [0.936, 6.54, 13.321], [9.26, 9.399, 6.191], [0.306, 10.294, 12.213], [8.337, 4.772, 8.798], [2.814, 8.075, 1.774], [4.782, 1.491, 1.2], [10.495, 6.866, 4.773], [5.005, 0.635, 5.912], [8.094, 6.759, 14.086]], "Se": [[0.867, 8.047, 11.474], [3.44, 13.737, 1.158], [6.249, 5.886, 8.039], [6.402, 2.042, 4.54], [12.641, 3.797, 2.399], [2.076, 11.585, 13.135], [7.55, 2.915, 10.336], [3.112, 2.713, 2.626], [1.629, 4.891, 6.121], [6.878, 6.369, 12.111], [0.304, 14.181, 3.497], [7.775, 3.112, 1.688], [4.165, 8.676, 14.149], [11.606, 12.113, 3.47], [8.661, 13.693, 9.43], [3.521, 6.146, 2.996], [8.084, 9.787, 10.27], [8.013, 12.095, 4.167], [2.808, 5.104, 13.639], [13.414, 4.969, 13.0], [11.204, 1.661, 13.68], [10.103, 11.431, 6.876], [13.502, 1.625, 6.772], [11.672, 3.987, 9.144], [12.956, 10.198, 14.004], [6.816, 6.99, 1.804], [0.544, 7.518, 1.239], [10.221, 7.398, 7.119], [14.036, 11.555, 6.155], [13.429, 6.38, 8.247], [9.481, 8.798, 13.972], [3.083, 6.172, 9.391], [2.905, 1.724, 6.154], [1.909, 8.272, 6.168], [9.501, 4.776, 4.228], [12.772, 0.498, 10.42], [6.93, 9.458, 6.634], [6.032, 1.434, 7.915], [10.144, 4.684, 11.966], [9.693, 12.143, 12.335], [12.806, 6.655, 4.259], [1.19, 3.12, 9.721], [10.635, 1.343, 4.448], [2.852, 10.026, 3.083], [7.863, 0.367, 13.386], [0.311, 1.735, 0.058], [4.562, 9.315, 10.951], [13.455, 11.283, 10.371], [5.072, 2.542, 13.319]]}}, "run_times": ["melt and quench on a learned NEP in LAMMPS, and an anneal on PET-MAD-S 1.6, 6 runs (100 atoms): 916 to 1,405 s each on 4 vCPUs (AMD EPYC).", "r²SCAN+rVV10 relaxation in VASP, 6 runs (100 atoms): 507 to 1,297 s each on 16 vCPUs (AMD EPYC).", "r²SCAN response to a field in VASP, 4 runs (100 atoms): 1,779 to 2,927 s each on 16 vCPUs (AMD EPYC).", "r²SCAN+rVV10 force constants in VASP, 4 runs (100 atoms): 443 to 632 s each on 16 vCPUs (AMD EPYC, Intel Xeon).", "r²SCAN+rVV10 elastic constants in VASP, 6 runs (100 atoms): 729 to 986 s each on 16 vCPUs (AMD EPYC, Intel Xeon).", "HSE06 levels in VASP, 4 runs (100 atoms): 182 to 375 s each on 16 vCPUs (AMD EPYC).", "r²SCAN optical spectrum in VASP, 4 runs (100 atoms): 361 to 539 s each on 16 vCPUs (AMD EPYC, Intel Xeon)."]}